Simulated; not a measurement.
{"material": "amorphous SiO₂/largely crystalline HfO₂ with an oxide layer of 75% B and 25% Tm", "family": "dipole layers between amorphous silica and largely crystalline hafnia", "design": {"dopant": "Tm", "codopant": "B", "share": 75}, "added_cations_1e14_per_cm2": {"B": 5.44, "Tm": 1.81}, "method": "Learned potentials made this structure. NEP89 quenched the two films, and PET-MAD relaxed them, and then, with every mass set to 25 u, melted the middle of the stack at 5000 K, held it at 3200 K for 4.5 ps, cooled it to 1400 K in 9 ps and then to 100 K, and relaxed it. r²SCAN in our DFT code at 500 eV (PAW, Γ point, dipole correction) then relaxed it for up to 12 steps, towards 0.12 eV/Å. Atoms tagged 0 stayed where the potentials put them, and those tagged 2 moved as one body. The undoped stacks' and crystalline oxides' values were calculated beforehand in our DFT code, with the same PAW files. A threshold shift is the vacuum step of a blank, which is the same stack with a layer of HfO₂, less this stack's. The learned potential is poor for open 4f shells, so it melted Lu in place of Tm, and only the DFT relaxation tells the two apart. There Tm is trivalent, with its 4f electrons held in the core, so their levels are left out of the gap.", "check_against_measurements": "This method missed its check: for six elements, differences between mean shifts were 0.32 V off, where 0.25 was allowed and predicting no change gives 0.44. That supports a large change's direction, and not its size. The other quantities are unchecked. No measured shift was compared for B. No measured shift was compared for Tm.", "limits": "There is no silicon channel, gate metal or fixed charge, and the layer was put at the interface by hand. The potentials have no explicit long-range electrostatics. PET-MAD's energies favour large dipoles more than r²SCAN's do, so it probably exaggerates differences between layers. The slab's free faces can set its gap. The melt's height is fixed by an assumed volume for each oxide, which the added thickness mostly repeats.", "note": "This is one small glass. Its step scatters from glass to glass by 0.6 to 1.2 V, depending on the layer, so only the mean of many is a prediction. A state's shares are as our DFT code divides it among the atoms, and another division would give other shares.", "caution": "Some of these results are doubtful; see the notes after them.", "zero_of_the_shifts": "The blank only adds HfO₂ to HfO₂, which should shift nothing, yet its vacuum step lies 0.26 ± 0.05 V from that of the stack with no layer, for an unknown cause. So the zero of these shifts is unsure by about that much, and those from the blank were mostly more negative than the measured ones. This layer's mean shift is negative from the blank and positive from the stack with no layer, so the calculation doesn't show which way it moves a threshold.", "threshold_shift_of_all_cells_V": {"mean": -0.228, "standard_error": 0.086, "cells": 127, "mean_from_the_stack_with_no_layer": 0.036}, "r2SCAN": {"vacuum_step_hafnia_less_silica_eV": -1.438, "slab_gap_eV": 4.316, "highest_filled_state_shares": {"O": 0.95, "Si": 0.01, "Hf": 0.03, "Tm": 0.01, "B": 0.01}, "lowest_empty_state_shares": {"O": 0.39, "Si": 0.0, "Hf": 0.6, "Tm": 0.0, "B": 0.0}, "threshold_shift_V": 0.384, "largest_force_left_eV_per_angstrom": 0.108, "dopants": {"B": {"effective_coordination_number": 2.95, "oxygen_bond_angstrom": 1.374, "share_of_its_oxygens_on_Si": 0.06, "share_of_its_oxygens_on_Hf": 0.75}, "Tm": {"effective_coordination_number": 4.32, "oxygen_bond_angstrom": 2.16, "share_of_its_oxygens_on_Si": 0.56, "share_of_its_oxygens_on_Hf": 0.33}}, "Si_O_Si_bridges": 45, "oxygens_on_one_Si": 6, "O_O_bonds": 0}, "structure_from_the_learned_potentials": {"cell_angstrom": [10.5, 10.5, 29.0], "elements": "O Si O O O Si Si Si Si O O Si O O Si O O Si O O O Si O O O O O Si Si Si O O O O O Si O Si O Si O O O Si Si O O O Si Si O O Si O Si O O O O O O Si O O Si O O O O O O Si Hf O O Hf O Hf O Hf O O Hf O Hf O O O O O Hf Hf Hf O O Hf O O O Hf O Hf O Hf O O O O Hf Hf Hf Hf O Hf O O O Hf O O O O O Hf O Hf O O O O Hf O O O O Hf O O O O O Hf O O Tm O B O O O Tm B O B O O O B O B O O O B", "tags": "00010110100001111010110111100011010001011100000110011110100001100101011122221121112222111111222122112222111122111222211221212211111221112122221111111111111111111111", "positions_angstrom": [[9.705, 2.914, 5.386], [5.353, 4.503, 6.797], [2.316, 9.972, 5.911], [6.294, 3.543, 10.624], [0.91, 6.389, 7.726], [9.501, 6.155, 12.171], [5.725, 0.02, 11.598], [0.956, 6.766, 6.127], [1.817, 7.08, 11.826], [6.154, 0.969, 7.992], [7.594, 1.298, 5.824], [10.492, 2.656, 8.536], [0.578, 3.699, 7.441], [7.764, 8.665, 10.216], [4.963, 2.664, 10.926], [1.707, 7.246, 10.197], [1.575, 10.296, 10.705], [9.18, 1.547, 6.163], [5.14, 10.023, 10.165], [6.654, 5.392, 6.417], [1.498, 3.058, 11.566], [3.934, 8.938, 13.436], [1.204, 1.643, 8.914], [3.079, 10.272, 13.7], [8.441, 6.305, 13.355], [5.067, 1.47, 12.022], [9.92, 4.56, 12.179], [7.882, 5.614, 7.423], [3.874, 9.891, 6.447], [2.011, 6.292, 8.912], [0.297, 7.137, 12.416], [6.422, 6.246, 10.084], [5.508, 2.968, 6.28], [2.278, 5.55, 12.119], [10.183, 0.298, 5.813], [0.75, 9.684, 6.376], [4.953, 0.424, 5.745], [7.783, 7.13, 9.754], [9.308, 1.839, 7.761], [2.477, 4.324, 11.127], [9.624, 0.031, 9.835], [3.924, 3.752, 11.45], [0.666, 5.363, 5.304], [6.073, 1.426, 6.427], [3.725, 6.947, 6.61], [9.153, 5.271, 6.578], [5.13, 4.514, 8.418], [2.189, 4.795, 9.591], [10.334, 3.194, 11.48], [10.303, 4.247, 6.12], [4.221, 5.457, 6.152], [9.906, 3.248, 9.928], [0.725, 0.101, 9.377], [9.092, 9.814, 12.336], [6.331, 4.714, 9.513], [3.804, 10.355, 8.011], [10.003, 1.799, 12.244], [2.442, 7.147, 5.674], [4.506, 8.368, 6.372], [0.769, 9.697, 8.009], [0.193, 8.203, 5.91], [8.49, 9.975, 10.838], [7.24, 0.462, 11.194], [7.91, 7.113, 8.073], [4.909, 0.551, 8.961], [2.934, 8.026, 12.487], [7.689, 4.542, 8.644], [4.388, 1.956, 9.59], [3.37, 6.848, 8.206], [4.396, 8.153, 14.762], [8.966, 6.45, 10.644], [9.403, 0.605, 13.301], [0.916, 6.606, 23.257], [0.908, 2.604, 21.689], [0.916, 5.129, 21.873], [4.414, 1.352, 23.27], [5.937, 1.488, 19.331], [2.516, 10.238, 18.443], [2.666, 5.455, 23.69], [7.727, 2.625, 19.551], [8.262, 1.265, 14.167], [8.006, 3.506, 17.83], [6.164, 4.015, 22.163], [6.166, 0.204, 23.696], [0.912, 1.349, 23.269], [7.912, 10.382, 21.875], [0.309, 0.115, 13.97], [2.609, 3.858, 20.071], [4.47, 3.783, 17.761], [1.123, 8.803, 17.908], [7.892, 2.358, 15.849], [4.434, 2.941, 19.517], [7.915, 6.605, 23.26], [4.411, 7.853, 21.682], [0.914, 10.384, 21.868], [7.813, 5.647, 15.129], [2.663, 2.646, 23.644], [7.909, 2.605, 21.684], [5.33, 9.382, 12.655], [6.43, 10.383, 18.256], [6.167, 7.895, 23.637], [7.914, 1.354, 23.268], [4.415, 10.38, 21.881], [2.664, 4.013, 22.168], [9.51, 6.536, 19.52], [2.847, 1.562, 19.146], [2.618, 9.03, 20.068], [2.181, 0.334, 16.484], [6.164, 9.267, 22.165], [9.663, 9.27, 22.154], [2.562, 6.333, 16.836], [1.046, 2.643, 19.567], [9.398, 4.584, 15.901], [4.415, 6.6, 23.265], [2.658, 7.898, 23.635], [9.657, 2.65, 23.646], [7.91, 7.855, 21.675], [0.921, 7.494, 19.404], [2.85, 6.746, 19.018], [9.665, 5.46, 23.687], [4.414, 5.129, 21.874], [6.963, 3.913, 15.018], [9.665, 7.9, 23.625], [4.519, 7.803, 19.374], [4.411, 2.601, 21.684], [2.663, 9.266, 22.16], [4.415, 7.262, 16.974], [0.378, 0.687, 19.193], [3.094, 4.607, 16.031], [6.188, 3.857, 20.1], [7.756, 7.555, 19.599], [9.666, 0.206, 23.685], [6.164, 5.454, 23.688], [9.669, 9.232, 19.93], [4.478, 9.619, 18.229], [9.581, 4.956, 17.831], [2.66, 0.203, 23.688], [6.291, 9.103, 20.032], [7.914, 5.132, 21.872], [0.916, 7.854, 21.671], [6.161, 2.646, 23.639], [9.662, 4.017, 22.169], [6.087, 6.596, 19.414], [1.354, 2.367, 15.598], [0.733, 9.21, 15.671], [9.679, 3.598, 19.932], [3.741, 3.583, 16.626], [9.722, 1.735, 16.421], [7.687, 8.702, 17.848], [1.757, 7.441, 15.511], [1.757, 0.785, 12.502], [0.321, 2.468, 16.518], [0.816, 6.008, 17.895], [2.425, 1.631, 16.057], [8.402, 6.603, 17.097], [9.259, 8.592, 16.021], [3.627, 2.233, 16.239], [8.489, 8.002, 16.906], [8.46, 0.663, 19.134], [5.06, 7.419, 15.731], [6.76, 0.98, 16.69], [6.239, 6.836, 15.469], [0.564, 3.263, 17.673], [9.669, 0.023, 19.382]]}, "structure_after_r2SCAN": {"cell_angstrom": [10.5, 10.5, 29.0], "elements": "O Si O O O Si Si Si Si O O Si O O Si O O Si O O O Si O O O O O Si Si Si O O O O O Si O Si O Si O O O Si Si O O O Si Si O O Si O Si O O O O O O Si O O Si O O O O O O Si Hf O O Hf O Hf O Hf O O Hf O Hf O O O O O Hf Hf Hf O O Hf O O O Hf O Hf O Hf O O O O Hf Hf Hf Hf O Hf O O O Hf O O O O O Hf O Hf O O O O Hf O O O O Hf O O O O O Hf O O Tm O B O O O Tm B O B O O O B O B O O O B", "tags": "00010110100001111010110111100011010001011100000110011110100001100101011122221121112222111111222122112222111122111222211221212211111221112122221111111111111111111111", "positions_angstrom": [[9.705, 2.914, 5.386], [5.353, 4.503, 6.797], [2.316, 9.972, 5.911], [6.291, 3.567, 10.627], [0.91, 6.389, 7.726], [9.554, 6.273, 12.061], [5.756, 0.081, 11.577], [0.956, 6.766, 6.127], [1.877, 7.139, 11.793], [6.154, 0.969, 7.992], [7.594, 1.298, 5.824], [10.492, 2.656, 8.536], [0.578, 3.699, 7.441], [7.729, 8.688, 10.191], [4.964, 2.688, 10.916], [1.733, 7.276, 10.172], [1.545, 10.312, 10.708], [9.18, 1.547, 6.163], [5.126, 10.042, 10.179], [6.654, 5.392, 6.417], [1.465, 3.136, 11.559], [3.96, 9.039, 13.361], [1.204, 1.643, 8.914], [3.043, 10.335, 13.588], [8.416, 6.537, 13.138], [5.103, 1.518, 12.025], [9.918, 4.664, 12.146], [7.882, 5.614, 7.423], [3.874, 9.891, 6.447], [2.011, 6.292, 8.912], [0.354, 7.225, 12.372], [6.464, 6.25, 10.102], [5.508, 2.968, 6.28], [2.317, 5.607, 12.108], [10.183, 0.298, 5.813], [0.75, 9.684, 6.376], [4.953, 0.424, 5.745], [7.799, 7.155, 9.73], [9.308, 1.839, 7.761], [2.48, 4.367, 11.13], [9.612, 0.052, 9.781], [3.908, 3.757, 11.443], [0.666, 5.363, 5.304], [6.073, 1.426, 6.427], [3.725, 6.947, 6.61], [9.153, 5.271, 6.578], [5.13, 4.514, 8.418], [2.18, 4.805, 9.592], [10.306, 3.286, 11.45], [10.303, 4.247, 6.12], [4.221, 5.457, 6.152], [9.908, 3.313, 9.894], [0.718, 0.104, 9.366], [9.069, 9.849, 12.263], [6.336, 4.728, 9.511], [3.804, 10.355, 8.011], [9.948, 1.885, 12.176], [2.442, 7.147, 5.674], [4.506, 8.368, 6.372], [0.769, 9.697, 8.009], [0.193, 8.203, 5.91], [8.47, 10.003, 10.768], [7.246, 0.527, 11.099], [7.91, 7.113, 8.073], [4.909, 0.551, 8.961], [3.027, 8.067, 12.417], [7.689, 4.542, 8.644], [4.386, 1.96, 9.592], [3.37, 6.848, 8.206], [4.397, 8.344, 14.735], [9.073, 6.521, 10.518], [9.345, 0.666, 13.197], [1.011, 6.875, 22.921], [1.002, 2.873, 21.353], [1.01, 5.398, 21.537], [4.509, 1.621, 22.933], [6.03, 1.714, 19.093], [2.567, 10.479, 18.125], [2.76, 5.725, 23.353], [7.813, 2.865, 19.224], [8.133, 1.297, 13.984], [8.101, 3.736, 17.494], [6.258, 4.284, 21.827], [6.26, 0.473, 23.36], [1.007, 1.618, 22.933], [8.007, 10.652, 21.539], [0.253, 0.222, 13.879], [2.711, 4.105, 19.718], [4.654, 3.861, 17.375], [1.186, 8.996, 17.61], [7.851, 2.567, 15.559], [4.539, 3.176, 19.196], [8.009, 6.874, 22.924], [4.505, 8.122, 21.346], [1.009, 10.653, 21.532], [7.9, 5.948, 14.945], [2.757, 2.915, 23.308], [8.004, 2.874, 21.348], [5.39, 9.458, 12.654], [6.437, 10.626, 17.97], [6.261, 8.164, 23.301], [8.008, 1.623, 22.932], [4.51, 10.649, 21.544], [2.759, 4.283, 21.832], [9.642, 6.788, 19.35], [2.944, 1.8, 18.81], [2.695, 9.281, 19.741], [2.2, 0.52, 16.174], [6.258, 9.536, 21.829], [9.758, 9.539, 21.818], [2.652, 6.417, 16.647], [1.158, 2.889, 19.219], [9.568, 5.163, 15.701], [4.509, 6.869, 22.928], [2.752, 8.167, 23.298], [9.751, 2.919, 23.309], [8.004, 8.124, 21.338], [1.019, 7.719, 19.16], [2.926, 6.928, 18.843], [9.76, 5.729, 23.351], [4.508, 5.398, 21.538], [7.104, 4.2, 14.736], [9.759, 8.17, 23.288], [4.592, 8.019, 19.063], [4.505, 2.87, 21.348], [2.757, 9.535, 21.824], [4.5, 7.374, 16.868], [0.486, 0.927, 18.852], [3.181, 4.732, 15.758], [6.281, 4.11, 19.754], [7.853, 7.808, 19.24], [9.76, 0.475, 23.349], [6.259, 5.723, 23.352], [9.75, 9.504, 19.601], [4.525, 9.848, 17.898], [9.653, 5.233, 17.652], [2.754, 0.472, 23.352], [6.375, 9.353, 19.706], [8.008, 5.402, 21.536], [1.011, 8.124, 21.335], [6.256, 2.915, 23.302], [9.757, 4.286, 21.832], [6.177, 6.853, 19.181], [1.457, 2.552, 15.223], [0.802, 9.232, 15.438], [9.776, 3.857, 19.588], [3.861, 3.688, 16.278], [9.752, 2.16, 15.944], [7.768, 9.059, 17.505], [1.861, 7.475, 15.292], [1.723, 0.923, 12.444], [0.42, 2.75, 16.131], [0.924, 6.177, 17.709], [2.497, 1.789, 15.711], [8.329, 6.867, 17.177], [9.293, 8.508, 15.682], [3.723, 2.352, 15.856], [8.491, 8.188, 16.679], [8.571, 0.94, 18.793], [5.139, 7.629, 15.638], [6.69, 1.277, 16.44], [6.357, 7.166, 15.354], [0.686, 3.47, 17.315], [9.762, 0.285, 19.043]]}, "notes_on_the_results": {"known_limit": "Where our DFT code holds a lanthanide's 4f shell in the core, it uses pslibrary's PAW files with an added f projector. That projector was set by agreement with VASP, so a repeat in VASP isn't wholly independent. "}, "run_times": ["melt and quench of 2 cells with the learned potential PET-MAD, 64 runs (164 atoms): 2,099 to 4,952 s each on 4 vCPUs (AMD EPYC, Intel Xeon).", "r²SCAN relaxation in our DFT code, 128 runs (164 atoms): 104 to 811 s each on 16 vCPUs (AMD EPYC, Intel Xeon).", "HSE06 single point in our DFT code, 4 runs (164 atoms): 453 to 1,046 s each on 16 vCPUs (AMD EPYC, Intel Xeon)."]}